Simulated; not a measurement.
{"formula": "Cu2MgSiSe4", "space_group": "I-42m", "property": "surface energy and band edges", "of": {"face": "(1 0 3)", "terminations": ["Cu, with Se at 0.42 Å beneath it as cut", "Se, with Si at 0.48 Å beneath it as cut"]}, "method": {"name": "r²SCAN on a slab, with HSE06 for the band edges that are marked so", "program": "dft", "known_error": "In our tests on ten faces, ionisation energies were on average 0.4 eV off in HSE06 and 0.8 in r²SCAN, and up to 1.1 and 1.7 too low (MgO), and seven faces' affinities 0.3 and 0.4 eV off on average, and up to 0.9 and 1.2; the surface energy is untested."}, "notes": ["The band edges are the crystal's own, and leave out the face's states in the gap, which either side may hold.", "The cut breaks 7.0 Cu–Se (2.41 Å), 1.7 Mg–Se (2.59 Å) and 1.7 Si–Se (2.30 Å) bonds per nm², for the two new faces together.", "The slab's two sides differ, so its energy and stress are their means, and any pair of numbers is in the order of the terminations.", "The slab is bare and stoichiometric. A learned potential (PET-OMat) chose its cut and starting positions, from which r²SCAN relaxed it, with its middle held. A reconstruction may have been missed.", "The remaining notes are on the crystal's structure and ground state.", "r²SCAN puts Cu's and Ag's filled d levels too high, so such a compound's gap is typically 0.6 to 1.1 eV too narrow, and can close."], "caution": "Some of these results are doubtful; see the notes after them.", "structure": {"cell": {"a": 5.681, "c": 10.869}, "sites": [["Cu", "4d", 0, 0.5, 0.25], ["Mg", "2a", 0, 0, 0], ["Si", "2b", 0, 0, 0.5], ["Se", "8i", 0.228, 0.228, 0.3718]], "relaxed_in": "r²SCAN", "starting_structure": "a calculated one from the Open Quantum Materials Database", "slab": {"atoms": 48, "thickness_A": 18.3, "surface_cell": {"a": 5.68, "b": 10.5, "gamma": 105.7}}}, "values": {"mean_surface_energy_J_per_m2": 0.48, "ionisation_energy_eV": [5.14, 5.22], "electron_affinity_eV": [3.9, 3.98], "ionisation_energy_hse06_eV": [5.78, 5.8], "electron_affinity_hse06_eV": [3.77, 3.79], "empty_surface_states_below_conduction_bottom_eV": 0.24, "mean_tensile_surface_stress_averaged_over_directions_N_per_m": 0.3, "outer_atoms_move_out_from_slab_middle_A": [{"Cu": -0.94}, {"Se": -0.13}]}, "ground_state": {"method": "r²SCAN", "program": "dft", "energy_above_hull_meV_per_atom": 15, "magnetic_order": "none"}, "notes_on_the_results": {"notes": ["Relaxing moves Cu atoms by up to 1.1 Å, so the values are of a face that has rearranged, and may no longer end as it was cut."]}, "run_times": {"this_property": ["The learned potential PET-OMat, first guess at the structure, which DFT may not use (8 atoms): 9 s on 4 vCPUs (AMD EPYC).", "The learned potential PET-OMat, screening and relaxations of candidate slabs, 3 runs (at most 128 atoms): from 66 s (1 face) to 7.0 min (13 faces) on 16 vCPUs (AMD EPYC), summing to 11 min.", "r²SCAN relaxation in a fixed cell, 6 runs (cell with vacuum): from 21 s (32 atoms, 9 k-points, 2 steps) to 3.4 min (72 atoms, 8 k-points, 6 steps) on 16 vCPUs (Intel Xeon), summing to 7.8 min.", "r²SCAN single point, 8 runs: from 20 s (8 atoms, 80 k-points) to 2.3 min (32 atoms, 16 k-points, cell with vacuum) on 4 vCPUs (Intel Xeon), summing to 7.0 min.", "r²SCAN single point, 11 runs: from 23 s (48 atoms, 8 k-points, cell with vacuum) to 15 min (96 atoms, 30 k-points, cell with vacuum) on 16 vCPUs, summing to 28 min.", "r²SCAN single point with band energies, 3 runs (cell with vacuum): from 44 s (32 atoms, 16 k-points, bands at 28 k-points) to 7.5 min (72 atoms, 10 k-points, bands at 22 k-points) on 16 vCPUs (Intel Xeon), summing to 11 min.", "r²SCAN single point with band energies, 2 runs (8 atoms, bands at 1 k-point): 13 s (75 k-points) and 16 s (5×5×5 k-mesh) on 4 vCPUs (Intel Xeon).", "HSE06 single point with band energies (8 atoms, 5×5×5 k-mesh, bands at 2 k-points): 36 s on 16 vCPUs (AMD EPYC).", "HSE06 single point, 3 runs (cell with vacuum): from 73 s (24 atoms, 9 k-points) to 7.8 min (48 atoms, 6 k-points) on 16 vCPUs (Intel Xeon), summing to 12 min.", "Together these used 19 vCPU-hours.", "These runs were for 4 cuts of its faces together."]}}